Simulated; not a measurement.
{"formula": "CaGeO3", "space_group": "Pnma", "property": "orbital make-up of the electronic states", "method": {"name": "r²SCAN, with Löwdin's projections of the states", "program": "our DFT code", "known_error": "In our tests on 61 crystals, our DFT code and VASP agreed within 0.05 eV on a centre and 1 point on a share nine times in ten, but another choice of orbitals often changes a share by 10 to 60% of itself, and typically moves a centre by 0.1 eV, or by 0.3 for an early metal's d and 0.7 for a metal's p."}, "notes": ["Our DFT code projects the states on free atoms' orbitals, made orthogonal by Löwdin's method, and our own script averages over energy, so counts and shares are approximate.", "A shell's centre is the mean energy of the middle 80% of its filled states, over all its element's atoms, and its marks are the means around their 10% and 90% points. Its count includes its share of the bonds, so a formally empty shell has one too.", "What a shell has below the lowest energy that is counted, as in the 2s bands of N, O and F, is left out, so its count can be short.", "Energies are from the valence-band top, and states are counted down to −12 eV, or −17 for Ge 4s. A shell may have gaps between its marks, so its centre is a mean and needn't be a level. Weight in a distant band can pull a mark far out, and the centre too.", "The shares of the highest filled and the lowest empty state are means over any states that are degenerate with them. Those within 0.3 eV can differ, since a flatter band nearby can outweigh that state.", "The rest of the states lies in shells that aren't named, such as most elements' outer s, or in no orbital, as between the atoms. Most metals' empty p shells aren't projected on, so their neighbours' counts and shares take in part of that weight.", "The empty d shell of Ca is projected on for the shares, and not for the counts.", "The d shell of Ca is wide enough to take in part of the neighbours' states, so its weight in the filled states can be too high.", "The remaining notes are on the crystal's structure and ground state.", "A real form can lie above another if it is made at high pressure or temperature. DFT can also misrank two forms, as r²SCAN puts rutile above anatase, and hcp Co above bcc.", "The gap in r²SCAN is typically 20 to 30% too narrow, by our tests."], "structure": {"cell": {"a": 5.286, "b": 7.449, "c": 5.261}, "sites": [["Ca", "4c", 0.035, 0.25, 0.493], ["Ge", "4a", 0, 0, 0], ["O", "4c", 0.4882, 0.25, 0.5676], ["O", "8d", 0.2145, 0.5351, 0.7137]], "relaxed_in": "r²SCAN", "starting_structure": "a calculated one from the Materials Project"}, "values": {"filled_shells": {"Ge 4s": {"electrons_per_atom": 0.6, "centre_eV": -7.92, "lower_mark_eV": -9.6, "upper_mark_eV": -4.3}, "Ge 4p": {"electrons_per_atom": 1.0, "centre_eV": -4.86, "lower_mark_eV": -7.3, "upper_mark_eV": -2.5}, "O 2p": {"electrons_per_atom": 5.2, "centre_eV": -2.18, "lower_mark_eV": -5.9, "upper_mark_eV": -0.5}}, "shares_within_0.3_eV_of_the_valence_band_top_percent": {"O 2p": 95, "Ca 3d": 3, "the rest": 1}, "shares_within_0.3_eV_of_the_conduction_band_bottom_percent": {"Ge 4s": 48, "O 2p": 29, "Ge 4p": 1, "Ca 3d": 1, "the rest": 21}, "shares_of_the_highest_filled_state_percent": {"O 2p": 96, "Ca 3d": 3, "the rest": 1}, "shares_of_the_lowest_empty_state_percent": {"Ge 4s": 47, "O 2p": 30, "the rest": 23}}, "ground_state": {"method": "r²SCAN", "program": "our DFT code", "energy_above_hull_meV_per_atom": 65, "magnetic_order": "none"}, "notes_on_the_results": {"notes": ["The remaining notes are on the crystal's structure and ground state.", "The crystal lies 65 meV per atom above another structure of this formula, one from the Materials Project in space group I4_1/a."]}, "run_times": {"this_property": ["Our DFT code, r²SCAN single point with density of states, 2 runs (20 atoms, 100 k-points, 968-point k-mesh for the density of states): 27 s each on 16 vCPUs (Intel Xeon).", "Of these, the runs added for the analysis of the shells used 7.2 vCPU-minutes.", "Of these, the runs added for the analysis of the band edges used 7.2 vCPU-minutes."]}}